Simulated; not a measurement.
{"formula": "V2IrN", "space_group": "R-3m", "property": "optical response and colour of a metal", "method": {"name": "r²SCAN", "program": "dft", "known_error": "In our tests on 21 metals, its reflectance near 633 nm missed the measured one by 4 percentage points in the median, but by 19 to 28 in copper, TiN and AuAl₂, and in an earlier test by 38 in VN."}, "notes": ["The spectrum is that of independent particles, without local fields or spin–orbit coupling. The free electrons' damping isn't calculated, but taken as 0.1 eV. The transitions between bands are smeared by 0.1 eV, and their lifetimes, which would smooth peaks and dips, are left out.", "A reflectance is a flat surface's at normal incidence, and the colour is that of its mirror reflection in daylight. They and ε are means over polarisations. The film is free-standing and has that mean ε, and the sunlight is AM1.5G. The sphere is far smaller than the wavelength, and a value for a range is a mean over photon energy. The dip is the lowest clear local minimum from 390 to 750 nm, and its place is only rough.", "The lowest plasmon is taken as the first energy at which ε₁ rises through zero with an ε₂ under 2, or under 5 if that zero is sharp. The strongest peak of energy loss can lie far higher. Over 8 eV ε₁ often grazes zero, so the plasmon can be many eV wide, and another zero could have counted. Its energy hasn't been tested against measurement."], "values": {"unscreened_plasma_energy_of_free_electrons_eV": 5.69, "least_unscreened_plasma_energy_over_polarisations_eV": 3.88, "polarisation_of_plasmon_and_onset": "across c", "lowest_plasmon_eV": 12.23, "interband_onset_eV": null, "reflectance_percent": {"450 nm": 64, "550 nm": 60, "633 nm": 66, "650 nm": 67}, "permittivity_at_633_nm": {"ε1": -9.7, "ε2": 31}, "dip_in_reflectance": {"wavelength_nm": 530, "reflectance_percent": 59}, "interband_ε2": {"0.5 eV": 69, "0.75 eV": 66, "1 eV": 48, "1.25 eV": 43, "1.5 eV": 47, "2 eV": 29, "3 eV": 21, "5 eV": 8.4}, "plasmonic_quality_−ε1/ε2_at_633_nm": 0.31, "colour_CIELAB": {"L*": 83, "a*": 4, "b*": -2, "C*": 5}, "sunlight_absorbed_by_an_opaque_piece_percent": 33, "daylight_through_a_10_nm_film_percent": 15, "width_of_hyperbolic_range_eV": 0.0, "absorption_of_a_small_sphere_in_water_um2_per_um3": {"400 to 700 nm": 9.4, "700 to 1350 nm": 3.0}, "mean_interband_ε2_from_800_to_2500_nm": 54}, "structure": {"cell": {"a": 2.833, "c": 19.427}, "sites": [["V", "6c", 0, 0, 0.2229], ["Ir", "3a", 0, 0, 0], ["N", "3b", 0, 0, 0.5]], "relaxed_in": "r²SCAN", "starting_structure": "a calculated one from the Alexandria database"}, "ground_state": {"method": "r²SCAN", "program": "dft", "energy_above_hull_meV_per_atom": 64, "magnetic_order": "none"}, "notes_on_the_results": {"notes": ["The free electrons' plasma energy is 5.69 eV (6.4 across c and 3.9 along c). The plasmon is given for light polarised across c, where the crystal conducts best. That polarisation's ε₁ first rises through zero at 7.05 eV, but with an ε₂ of 4.3 that is too damped to count as a plasmon. With such a loss a zero counts only if its width is under a fifth of its energy, and this one's width is 1.75 eV. The lowest zero that is sharp, or has little loss, is the plasmon at 12.23 eV.", "Up to 8 eV, the mean ε₂ of the transitions between bands has a local peak of 69 at 0.6 eV. For light polarised across c, the ε₂ of the transitions between bands is already over 1 at 0.3 eV, the lowest energy that is looked at, so no onset is given. A clear window, in which it stays under 1 just above the plasmon, is looked for only where the plasmon lies under 5 eV.", "The absorption of a small sphere of it in water has no strong, clear peak between 0.5 and 5 eV, but rises to 63 μm² per μm³ by 5 eV. The sphere's plasmon needs ε₁ near −3.5 and a small ε₂.", "From 0.48 eV to 1.59 eV, ε₁ is negative for one polarisation and positive for another, and that is the widest of several such stretches. But to count as hyperbolic it has to be larger in size than ε₂ in both, and no such range is 0.05 eV wide. Within that stretch it comes nearest at 0.68 eV, where ε is −51 + 80i across c and 24 + 70i along c."]}, "run_times": {"this_property": ["r²SCAN single point with independent-particle optics (4 atoms, 1,350 k-points, 57 bands, k·p interpolation between the k-points): 41 s on 4 vCPUs (Intel Xeon)."]}}